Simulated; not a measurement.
{"material": "amorphous SiO₂/largely crystalline HfO₂ with an oxide layer of 75% Nb and 25% B", "family": "dipole layers between amorphous silica and largely crystalline hafnia", "design": {"dopant": "Nb", "codopant": "B", "share": 25}, "added_cations_1e14_per_cm2": {"B": 1.81, "Nb": 5.44}, "method": "Learned potentials made this structure. NEP89 quenched the two films, and PET-MAD relaxed them, and then, with every mass set to 25 u, melted the middle of the stack at 5000 K, held it at 3200 K for 4.5 ps, cooled it to 1400 K in 9 ps and then to 100 K, and relaxed it. r²SCAN at 500 eV (PAW, Γ point, dipole correction) then relaxed it for up to 12 steps, towards 0.12 eV/Å. Atoms tagged 0 stayed where the potentials put them, and those tagged 2 moved as one body. The undoped stacks' and crystalline oxides' values were calculated beforehand in the DFT code, with the same PAW files. A threshold shift is the vacuum step of a blank, which is the same stack with a layer of HfO₂, less this stack's.", "check_against_measurements": "This method missed its check: for six elements, differences between mean shifts were 0.32 V off, where 0.25 was allowed and predicting no change gives 0.44. That supports a large change's direction, and not its size. The other quantities are unchecked. No measured shift was compared for B. No measured shift was compared for Nb.", "limits": "There is no silicon channel, gate metal or fixed charge, and the layer was put at the interface by hand. The potentials have no explicit long-range electrostatics. PET-MAD's energies favour large dipoles more than r²SCAN's do, so it probably exaggerates differences between layers. The slab's free faces can set its gap. The melt's height is fixed by an assumed volume for each oxide, which the added thickness mostly repeats.", "note": "This is one small glass. Its step scatters from glass to glass by 0.6 to 1.2 V, depending on the layer, so only the mean of many is a prediction. A state's shares are as the DFT code divides it among the atoms, and another division would give other shares.", "zero_of_the_shifts": "The blank only adds HfO₂ to HfO₂, which should shift nothing, yet its vacuum step lies 0.26 ± 0.05 V from that of the stack with no layer, for an unknown cause. So the zero of these shifts is unsure by about that much, and those from the blank were mostly more negative than the measured ones. This layer's mean shift is negative from the blank and positive from the stack with no layer, so the calculation doesn't show which way it moves a threshold.", "threshold_shift_of_all_cells_V": {"mean": -0.247, "standard_error": 0.063, "cells": 122, "mean_from_the_stack_with_no_layer": 0.011}, "r2SCAN": {"vacuum_step_hafnia_less_silica_eV": -1.095, "slab_gap_eV": 3.198, "highest_filled_state_shares": {"Si": 0.0, "O": 0.95, "Hf": 0.05, "Nb": 0.0, "B": 0.0}, "lowest_empty_state_shares": {"Si": 0.01, "O": 0.3, "Hf": 0.01, "Nb": 0.67, "B": 0.01}, "threshold_shift_V": -0.31, "largest_force_left_eV_per_angstrom": 0.112, "dopants": {"B": {"effective_coordination_number": 2.99, "oxygen_bond_angstrom": 1.361, "share_of_its_oxygens_on_Si": 0.5, "share_of_its_oxygens_on_Hf": 0.0}, "Nb": {"effective_coordination_number": 4.99, "oxygen_bond_angstrom": 1.934, "share_of_its_oxygens_on_Si": 0.13, "share_of_its_oxygens_on_Hf": 0.48}}, "Si_O_Si_bridges": 45, "oxygens_on_one_Si": 6, "O_O_bonds": 0}, "structure_from_the_learned_potentials": {"cell_angstrom": [10.5, 10.5, 29.0], "elements": "Si O Si O O Si Si O Si O O O O Si O Si O O O O Si O Si O O Si Si Si O O O O Si O O Si O O O Si O O O Si O Si O O O O O O O Si Si O O O O O O O Si Si Si O Si O O Si O O O Hf O O O Hf Hf O Hf O O O O O O O O O O Hf O O O Hf O O O Hf O O O O O Hf O O O Hf O Hf O Hf Hf O Hf O O O O O Hf Hf O Hf Hf O O O Hf O Hf Hf O O Hf O O O Hf O Hf Hf O O Nb Nb B O O O O O O O Nb O Nb Nb B O O O O O O O O Nb", "tags": "00001100011011111111101000011110101011010100110101001100111000000000110012211121221212212221111111212211222122122122121112221111221221122122211111111111111111111111111111", "positions_angstrom": [[4.75, 7.036, 8.481], [2.42, 5.132, 5.735], [0.911, 1.338, 6.0], [9.968, 1.146, 5.231], [9.923, 6.262, 15.473], [7.319, 5.627, 9.146], [4.015, 5.354, 6.112], [6.361, 6.863, 8.691], [9.177, 10.267, 5.664], [10.289, 8.078, 9.727], [6.166, 0.873, 12.734], [8.077, 5.046, 7.833], [2.171, 3.51, 12.27], [3.06, 10.254, 9.59], [6.253, 4.625, 9.862], [10.254, 8.327, 11.33], [3.119, 4.294, 9.976], [9.16, 2.762, 17.848], [4.255, 0.55, 8.797], [2.165, 8.964, 9.0], [1.732, 4.673, 9.254], [4.184, 5.686, 7.721], [4.057, 8.118, 11.359], [8.884, 2.545, 7.945], [4.571, 6.675, 5.324], [6.017, 2.934, 6.087], [1.333, 4.062, 6.328], [5.956, 1.822, 11.445], [2.98, 7.413, 12.325], [5.062, 9.307, 14.318], [3.712, 9.634, 10.952], [9.097, 10.41, 7.304], [0.616, 3.452, 11.76], [2.568, 8.235, 5.343], [1.904, 0.801, 10.095], [8.727, 3.839, 6.972], [0.27, 9.81, 11.666], [6.503, 1.28, 9.956], [7.56, 3.459, 5.883], [8.182, 6.512, 11.845], [10.188, 4.301, 6.335], [6.755, 3.188, 11.879], [1.618, 2.688, 5.494], [0.97, 7.788, 8.696], [1.48, 6.262, 8.936], [0.455, 0.665, 10.801], [4.386, 8.223, 7.42], [0.2, 1.899, 11.771], [6.209, 0.022, 7.339], [9.754, 0.693, 9.705], [0.701, 8.116, 7.162], [10.209, 9.089, 5.143], [0.564, 4.102, 10.246], [3.518, 3.614, 11.391], [6.171, 10.5, 5.709], [0.667, 1.459, 7.599], [8.446, 5.953, 10.31], [4.374, 2.231, 11.232], [4.199, 7.252, 9.986], [5.818, 1.536, 5.248], [7.659, 10.104, 5.134], [1.819, 3.884, 7.85], [4.148, 8.184, 5.798], [5.887, 1.155, 8.449], [1.2, 8.951, 5.857], [4.926, 4.071, 5.695], [9.696, 1.158, 8.19], [5.078, 9.391, 5.208], [10.108, 4.181, 12.743], [6.076, 4.613, 11.488], [1.77, 10.483, 5.869], [5.759, 2.565, 7.658], [2.745, 4.851, 16.375], [4.244, 2.56, 23.442], [0.244, 9.564, 21.854], [6.647, 4.289, 20.224], [7.115, 8.299, 13.823], [5.351, 9.611, 19.721], [6.91, 7.81, 22.339], [4.244, 1.504, 15.033], [4.247, 6.058, 23.441], [3.101, 0.81, 23.864], [1.382, 0.904, 20.208], [5.543, 7.808, 23.812], [1.38, 4.293, 20.11], [0.246, 6.062, 21.854], [5.495, 9.562, 21.856], [6.615, 7.798, 20.176], [0.291, 4.31, 23.809], [8.02, 2.56, 22.05], [8.023, 6.06, 22.049], [2.716, 4.358, 18.453], [7.833, 4.332, 15.264], [9.318, 4.203, 19.995], [4.136, 4.344, 19.944], [5.189, 6.131, 19.774], [9.059, 5.961, 18.236], [1.339, 9.731, 18.334], [8.351, 4.31, 23.862], [10.452, 6.002, 19.716], [5.492, 2.561, 21.855], [3.102, 7.811, 23.863], [4.106, 0.82, 20.052], [9.288, 7.779, 20.053], [0.241, 2.559, 21.851], [9.496, 2.559, 23.438], [3.1, 4.311, 23.866], [1.641, 7.953, 16.498], [5.542, 4.309, 23.811], [9.499, 9.559, 23.442], [6.62, 0.871, 20.097], [9.495, 6.059, 23.439], [0.294, 0.811, 23.811], [7.829, 4.346, 18.564], [1.659, 4.31, 22.338], [2.772, 9.561, 22.052], [2.726, 0.859, 18.607], [5.495, 6.06, 21.854], [4.119, 7.931, 20.026], [6.886, 9.543, 18.312], [9.422, 0.519, 16.805], [8.353, 0.812, 23.866], [4.246, 9.56, 23.44], [6.909, 0.81, 22.34], [1.231, 5.998, 18.107], [10.385, 9.487, 19.78], [7.869, 7.66, 18.464], [1.271, 0.684, 16.124], [2.77, 2.561, 22.053], [2.773, 6.059, 22.052], [5.257, 2.571, 19.744], [5.542, 0.812, 23.813], [1.659, 0.809, 22.337], [2.683, 7.914, 18.55], [6.694, 5.954, 12.111], [8.021, 9.56, 22.058], [1.661, 7.81, 22.338], [3.849, 9.635, 18.176], [8.352, 7.807, 23.865], [0.293, 7.811, 23.81], [6.908, 4.31, 22.338], [6.613, 2.664, 18.206], [7.686, 0.919, 17.983], [10.446, 2.505, 19.716], [1.246, 2.527, 18.107], [8.705, 8.057, 11.73], [5.657, 0.622, 14.64], [10.469, 2.15, 16.393], [1.807, 7.051, 12.893], [5.427, 8.207, 12.206], [9.914, 8.955, 14.944], [0.375, 4.15, 15.959], [1.37, 7.791, 20.122], [7.691, 7.603, 16.364], [0.628, 7.283, 12.22], [3.78, 2.56, 18.222], [0.315, 9.53, 16.532], [9.334, 0.719, 19.524], [9.416, 4.475, 14.559], [1.405, 5.988, 15.955], [5.824, 8.583, 13.444], [3.74, 6.197, 18.306], [4.563, 4.659, 12.046], [1.8, 6.431, 14.125], [9.666, 2.418, 14.792], [9.632, 8.788, 17.847], [8.775, 6.165, 13.356], [6.56, 5.998, 18.296], [6.814, 0.774, 16.123], [8.571, 7.62, 14.819]]}, "structure_after_r2SCAN": {"cell_angstrom": [10.5, 10.5, 29.0], "elements": "Si O Si O O Si Si O Si O O O O Si O Si O O O O Si O Si O O Si Si Si O O O O Si O O Si O O O Si O O O Si O Si O O O O O O O Si Si O O O O O O O Si Si Si O Si O O Si O O O Hf O O O Hf Hf O Hf O O O O O O O O O O Hf O O O Hf O O O Hf O O O O O Hf O O O Hf O Hf O Hf Hf O Hf O O O O O Hf Hf O Hf Hf O O O Hf O Hf Hf O O Hf O O O Hf O Hf Hf O O Nb Nb B O O O O O O O Nb O Nb Nb B O O O O O O O O Nb", "tags": "00001100011011111111101000011110101011010100110101001100111000000000110012211121221212212221111111212211222122122122121112221111221221122122211111111111111111111111111111", "positions_angstrom": [[4.75, 7.036, 8.481], [2.42, 5.132, 5.735], [0.911, 1.338, 6.0], [9.968, 1.146, 5.231], [10.188, 6.375, 15.125], [7.291, 5.605, 9.123], [4.015, 5.354, 6.112], [6.361, 6.863, 8.691], [9.177, 10.267, 5.664], [10.246, 8.066, 9.683], [6.25, 0.875, 12.654], [8.077, 5.046, 7.833], [2.168, 3.42, 12.237], [3.063, 10.309, 9.544], [6.203, 4.602, 9.804], [10.252, 8.298, 11.281], [3.114, 4.295, 9.972], [9.533, 2.765, 17.536], [4.22, 0.623, 8.718], [2.146, 8.985, 9.027], [1.731, 4.673, 9.248], [4.184, 5.686, 7.721], [4.114, 8.228, 11.285], [8.884, 2.545, 7.945], [4.571, 6.675, 5.324], [6.017, 2.934, 6.087], [1.333, 4.062, 6.328], [5.988, 1.846, 11.403], [2.878, 7.708, 12.139], [5.097, 9.35, 14.293], [3.88, 9.744, 10.829], [9.097, 10.41, 7.304], [0.609, 3.448, 11.741], [2.568, 8.235, 5.343], [1.9, 0.816, 10.122], [8.727, 3.839, 6.972], [0.26, 9.779, 11.631], [6.529, 1.276, 9.933], [7.56, 3.459, 5.883], [8.12, 6.467, 11.794], [10.188, 4.301, 6.335], [6.744, 3.239, 11.849], [1.618, 2.688, 5.494], [0.97, 7.788, 8.696], [1.487, 6.268, 8.947], [0.44, 0.665, 10.808], [4.386, 8.223, 7.42], [0.145, 1.902, 11.774], [6.209, 0.022, 7.339], [9.752, 0.691, 9.702], [0.701, 8.116, 7.162], [10.209, 9.089, 5.143], [0.564, 4.081, 10.222], [3.506, 3.582, 11.369], [6.171, 10.5, 5.709], [0.667, 1.459, 7.599], [8.431, 5.903, 10.288], [4.403, 2.231, 11.192], [4.214, 7.27, 9.976], [5.818, 1.536, 5.248], [7.659, 10.104, 5.134], [1.819, 3.884, 7.85], [4.148, 8.184, 5.798], [5.887, 1.155, 8.449], [1.2, 8.951, 5.857], [4.926, 4.071, 5.695], [9.696, 1.158, 8.19], [5.078, 9.391, 5.208], [10.186, 4.298, 12.709], [6.011, 4.629, 11.427], [1.77, 10.483, 5.869], [5.759, 2.565, 7.658], [3.032, 4.856, 16.002], [4.618, 2.661, 23.043], [0.618, 9.665, 21.454], [7.003, 4.41, 19.786], [7.203, 8.499, 13.703], [5.72, 9.701, 19.337], [7.284, 7.911, 21.94], [4.489, 1.582, 15.082], [4.621, 6.16, 23.042], [3.475, 0.912, 23.465], [1.778, 0.986, 19.81], [5.917, 7.91, 23.412], [1.743, 4.358, 19.714], [0.62, 6.163, 21.454], [5.869, 9.664, 21.456], [6.976, 7.89, 19.82], [0.666, 4.411, 23.409], [8.394, 2.661, 21.651], [8.397, 6.162, 21.649], [3.084, 4.45, 18.092], [8.165, 4.5, 15.79], [9.683, 4.301, 19.535], [4.484, 4.455, 19.579], [5.567, 6.211, 19.377], [9.431, 6.103, 17.862], [1.739, 9.849, 17.886], [8.725, 4.412, 23.462], [10.79, 6.083, 19.343], [5.866, 2.663, 21.456], [3.477, 7.912, 23.464], [4.505, 0.912, 19.66], [9.673, 7.886, 19.719], [0.615, 2.66, 21.452], [9.87, 2.66, 23.039], [3.474, 4.412, 23.467], [1.96, 7.997, 16.084], [5.916, 4.41, 23.412], [9.873, 9.661, 23.043], [7.011, 0.976, 19.716], [9.87, 6.16, 23.04], [0.668, 0.913, 23.411], [8.178, 4.469, 18.002], [2.033, 4.412, 21.938], [3.147, 9.662, 21.652], [3.126, 0.952, 18.229], [5.869, 6.161, 21.455], [4.489, 8.024, 19.616], [7.276, 9.628, 17.983], [9.79, 0.559, 16.492], [8.727, 0.914, 23.467], [4.62, 9.662, 23.041], [7.283, 0.912, 21.941], [1.579, 6.075, 17.742], [10.802, 9.574, 19.378], [8.249, 7.769, 18.159], [1.543, 0.719, 15.586], [3.144, 2.662, 21.654], [3.148, 6.161, 21.652], [5.639, 2.702, 19.36], [5.917, 0.913, 23.414], [2.033, 0.911, 21.937], [3.082, 8.017, 18.146], [6.587, 6.022, 11.969], [8.395, 9.662, 21.658], [2.035, 7.912, 21.938], [4.249, 9.732, 17.773], [8.726, 7.909, 23.466], [0.668, 7.913, 23.41], [7.283, 4.412, 21.938], [6.969, 2.736, 17.83], [8.063, 1.015, 17.71], [10.801, 2.603, 19.332], [1.592, 2.55, 17.682], [8.726, 7.99, 11.755], [5.819, 0.634, 14.566], [10.799, 2.16, 16.058], [1.844, 7.074, 12.704], [5.441, 8.245, 12.185], [10.167, 9.028, 14.578], [0.605, 4.23, 15.699], [1.765, 7.907, 19.708], [8.017, 7.737, 16.074], [0.592, 7.207, 12.142], [4.138, 2.676, 17.873], [0.681, 9.56, 16.118], [9.722, 0.787, 19.2], [9.499, 4.568, 14.561], [1.68, 5.995, 15.656], [5.874, 8.67, 13.397], [4.099, 6.28, 17.9], [4.521, 4.649, 12.034], [2.033, 6.312, 13.81], [9.714, 2.566, 14.627], [10.039, 8.843, 17.492], [8.561, 6.058, 13.338], [6.917, 6.148, 17.904], [7.144, 0.801, 15.862], [8.762, 7.751, 14.495]]}, "run_times": ["melt and quench of 2 cells with the learned potential PET-MAD, 64 runs (170 atoms): 2,084 to 5,626 s each on 4 vCPUs (AMD EPYC, Intel Xeon).", "r²SCAN relaxation, 126 runs (170 atoms): 123 to 1,141 s each on 16 vCPUs (AMD EPYC, Intel Xeon).", "HSE06 single point, 4 runs (170 atoms): 560 to 1,243 s each on 16 vCPUs (Intel Xeon)."]}